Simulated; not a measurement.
{"formula": "AlN", "space_group": "F-43m", "property": "point defect", "of": {"defect": "interstitial H"}, "method": {"name": "r²SCAN supercell at one k-point, searched from several starting structures in PBEsol, corrected for its size, and set against HSE06's band edges", "program": "VASP 6.6.1, with our DFT code for the band edges and the permittivity, and pydefect 0.10.1 for the correction", "known_error": "Hydrogen's levels were 0.07 eV from measured ones on average in eight semiconductors, though in wide gaps it came out deep where a shallow state is also seen; formation energies were 0.5 eV off for Schottky and Frenkel pairs, nearly all in halides, and a like calculation of neutral oxygen vacancies was 0.8 eV off."}, "notes": ["Charges from +1 to −1 were calculated, in a supercell of 72 atoms whose images lie 9.8 Å apart. There, at one mean-value k-point, away from Γ, VASP relaxed eleven defect structures with PBEsol, and then, with r²SCAN, the best at each charge that the defect held. A relaxation stops, often at its first step in the second functional, once it is predicted to gain under 4 meV more in the first or 8 meV in the second, and that gain is counted. One that runs out of steps may have up to 50 meV left. The size correction (after Kumagai and Oba) uses a static permittivity of 8.0.", "Aligned by the mean electrostatic potential, HSE06's valence-band top lies 0.68 eV below r²SCAN's, and its conduction-band bottom 0.06 eV below r²SCAN's, whose gap is 3.93 eV with the supercell's settings. Unless it is said below, a deep level stays put while those edges move, so its depth changes by that edge's shift.", "The remaining notes are on the crystal's structure and ground state.", "The gap in r²SCAN is typically 20 to 30% too narrow, by our tests."], "caution": "Some of these results are doubtful; see the notes after them.", "values": {"host_band_gap_eV": 4.55, "stable_charges": [1, -1], "transition_levels": [{"charges": "+1/-1", "above_valence_band_eV": 3.12, "below_conduction_band_eV": 1.43}], "formation_energy_with_fermi_level_at_valence_band_top_eV": {"+1": -0.45, "0": 3.56, "-1": 5.8}, "formation_energy_with_fermi_level_in_mid_gap_eV": 1.83, "growth_for_these_energies": {"favours_the_defect": "most", "chemical_potentials_from_elements_at_0_K_eV": {"H": -0.71}, "in_equilibrium_with": ["H₂ gas at 1000 K and 1 bar"]}}, "structure": {"cell": {"a": 4.37}, "sites": [["Al", "4a", 0, 0, 0], ["N", "4c", 0.25, 0.25, 0.25]], "relaxed_in": "r²SCAN", "starting_structure": "a calculated one from the Materials Cloud three-dimensional crystals database, as copied in the data set Massive Atomic Diversity"}, "ground_state": {"method": "r²SCAN", "program": "our DFT code", "energy_above_hull_meV_per_atom": 24, "magnetic_order": "none"}, "notes_on_the_results": {"notes": ["The level (+1/−1) takes more than one electron at once (negative U), and there the charge 0 lies 0.89 eV higher.", "At a charge of +1, it has 1 N at 1.05 Å. At a charge of −1, it has 4 Al at 1.79 Å.", "H₂ is taken as no richer than at 1000 K and 1 bar, and all else is at 0 K. With the Fermi level less than 0.45 eV above the valence-band top its energy is below zero, so it would form until it had pushed the Fermi level back.", "Only the nearest neighbours are listed, so longer bonds may be left out. HSE06 often makes so wide a gap too narrow, by a few tenths of an eV or, in the widest, by over 2 eV, so levels may lie further from one edge or both than is given, and one just inside the true gap may be missed. The edges' error also passes into the formation energies of charged states, and of those with a shallow or localised carrier.", "The remaining notes are on the crystal's structure and ground state.", "The crystal lies 24 meV per atom above another structure of this formula, a measured one (COD 9008860) in space group P6_3mc."]}, "run_times": {"this_property": ["Our DFT code, r²SCAN single point (2 atoms, 432 k-points): 3 s on 4 vCPUs (Intel Xeon).", "Our DFT code, HSE06 single point with band energies (2 atoms, 6×6×6 k-mesh, bands at 1 k-point): 2 s on 16 vCPUs (Intel Xeon).", "Our DFT code, r²SCAN single point with band energies (2 atoms, 10×10×10 k-mesh, bands at 4 k-points): 6 s on 4 vCPUs (Intel Xeon).", "Our DFT code, r²SCAN DFPT Γ-point phonons, permittivity and Born charges with their ground state (2 atoms, 432 k-points, further k-points of its own for the field's response): 6 s on 4 vCPUs (Intel Xeon).", "pydefect, finite-size charge corrections, 11 runs: 2 to 3 s each on 4 vCPUs, summing to 28 s.", "Its runs, timed or not, include those on the perfect crystal, and any on an element, but not those behind its hull of competing phases."]}}